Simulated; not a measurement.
{"formula": "CaSnS3", "space_group": "P2_1/c", "property": "Bader charges", "method": {"name": "r²SCAN+rVV10, with Bader's analysis of the density", "program": "our DFT code", "known_error": "In our tests on over 100 crystals, our DFT code's and VASP's mean charges of an element differed by 0.01 e in the median, and by about 0.3 e at most, in perchlorates, where our DFT code's match a calculation with all the electrons."}, "notes": ["Sites are numbered by element in the order of the structure's list, and are given only where an element's atoms differ by 0.05 e or more.", "A Bader charge is not an oxidation state: in a salt it's usually smaller, and in an alloy it also counts how the atoms share the space.", "Our own script averages the atoms' charges, and gives any maximum of the density on a bond between two like atoms of a non-metal or metalloid to those atoms.", "The values leave out spin–orbit coupling.", "The remaining notes are on the crystal's structure and ground state.", "The gap in r²SCAN+rVV10 is typically 20 to 30% too narrow, by our tests."], "caution": "The crystal's structure or ground state is in some doubt; see the notes after the results.", "values": {"mean_charges_e": {"Ca": 1.56, "Sn": 1.6, "S": -1.06}, "charges_of_unlike_sites_e": {"S1": -1.17, "S2": -1.06, "S3": -0.94}, "mean_basin_volumes_Å3": {"Ca": 14.8, "Sn": 17.4, "S": 31.8}}, "structure": {"cell": {"a": 7.243, "b": 9.998, "c": 7.241, "beta": 101.19}, "sites": [["Ca", "4e", 0.1019, 0.1062, 0.2632], ["Sn", "4e", 0.3596, 0.6926, 0.5101], ["S", "4e", 0.0933, 0.66, 0.9346], ["S", "4e", 0.2253, 0.0179, 0.937], ["S", "4e", 0.4303, 0.2189, 0.6861]], "relaxed_in": "r²SCAN+rVV10", "starting_structure": "a calculated one from the Alexandria database"}, "ground_state": {"method": "r²SCAN+rVV10", "program": "our DFT code", "energy_above_hull_meV_per_atom": 106, "magnetic_order": "none"}, "notes_on_the_results": {"notes": ["The remaining notes are on the crystal's structure and ground state.", "Another structure of this formula, one from the Materials Project in space group Pnma, lies 58 meV per atom below the crystal."]}, "run_times": {"this_property": ["Our DFT code, r²SCAN+rVV10 single point with Bader charges (20 atoms, 90 k-points): 33 s on 16 vCPUs (Intel Xeon)."]}}